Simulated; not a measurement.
{"material": "amorphous Sr₀.₆Ta₀.₄O₁.₆ on Si", "family": "amorphous insulators on silicon, germanium and other cubic channels", "design": {"channel": "Si", "host": "Sr", "guest": "Ta", "share": 0.4, "nitrogen": 0}, "what": "one periodic stack of amorphous Sr₀.₆Ta₀.₄O₁.₆ and Si(001), with two interfaces", "formula": "Sr24Ta16O80Si88", "method": "A stack is periodic, with two abrupt interfaces on Si(001), and has no native oxide, interlayer, hydrogen or fixed charge. The insulator has just enough extra anions to take the electrons of the faces' cut bonds. The insulator was melted and quenched between the faces by the learned potential PET-MAD, with every mass set to 25 u, under restraints that keep the channel whole, its back bonds free of anions, the anions apart and the film unpolarised. Then r²SCAN relaxed it for up to about eight steps at one k-point, with the channel's inner planes held, and lined up the two sides by the potentials at their atoms. The insulator's edges are medians over 6 cells of the glass alone, which PET-MAD quenched and r²SCAN relaxed. They are from PBE0 with 1/ε∞ of exact exchange, in one snapshot of PET-MAD's zero-point and 300 K vibrations. The channel's edges are HSE06's at r²SCAN's lattice, with the valence edge raised as spin–orbit coupling raises r²SCAN's. The code is our DFT code, but for the channel's lattice and spin–orbit shift and the glass's ε∞, which are VASP's.", "check_against_measurements": {"summary": "This method failed its check, against internal photoemission from one group on 12 channels and photoemission from seven groups on silicon. Between channels, a change in the insulator's conduction edge over the channel's valence edge was 0.68 eV off (root mean square), where 0.5 was allowed and predicting no change gives 0.70. A change of insulator was 0.69 eV off for electrons, against 0.64, and 0.87 for holes, against 0.92. Without silica, both were about twice as far off as predicting no change. Against internal photoemission, the conduction edges of insulators other than silica lay 0.5 eV too low on silicon, on average, and 0.5 eV too high on germanium. Barriers for holes were 0.7 eV too high on average, and Al₂O₃'s and HfO₂'s on silicon 0.9 to 2.3 eV too high. Nine of the alloy channels weren't compared, SiGe among them. The channel's gap, which the barrier for electrons subtracts, is unchecked, as are the density, the permittivity and the bonds.", "properties": {}}, "caveats": ["The potential feels no long-range field, and it sets where the ions near the interface end up, and so the interface's dipole. Melting eight pairs again in r²SCAN moved their mean barriers by up to 0.7 eV, and the standard errors leave that out.", "A stack has a gap if r²SCAN gives it over 0.3 eV at its one k-point. The others are averaged in, and the mean is unsound if they are the majority.", "By our own rule, a cell is partly crystallised if its cations' strongest Bragg peak is over half a perfect crystal's. Glassy ones have 0.15 to 0.4 of it, and some lie between.", "The hybrid's gaps of these glasses can miss those of real films by about 2 eV either way. Silica's is 9.9 eV against a measured 8.9 (Afanas'ev and Stesmans, 2000)."], "this_stack": {"electron_barrier_ev": 1.588, "hole_barrier_ev": 3.459, "r2scan_gap_at_one_k_point_ev": 1.255}, "mean_of_all_stacks": {"electron_barrier_ev": 1.195, "hole_barrier_ev": 3.852, "percent_with_a_gap": 100.0}, "partly_crystallised": false, "strongest_bragg_peak_of_the_cations": 0.272, "mean_atom_of_the_channel_faces": {"bonds_to_insulator_anions": 2.0, "bonds_to_insulator_cations": 0.0, "bonds_along_the_face": 0.0, "share_with_under_four_bonds": 0.0}, "largest_force_left_ev_angstrom": 0.277, "quench_ps": 13.8, "structure_from_learned_potential": {"lattice_angstrom": [[10.88, 0.0, 0.0], [0.0, 10.88, 0.0], [0.0, 0.0, 32.888]], "sites_fractional": [["Si", 0.0224, 0.0366, 0.412], ["Si", 0.2353, 0.2454, 0.4111], ["Si", 0.0096, 0.5193, 0.4175], ["Si", 0.2114, 0.7412, 0.4206], ["Si", 0.5255, 0.0079, 0.4165], ["Si", 0.7266, 0.2276, 0.4171], ["Si", 0.5107, 0.5172, 0.4134], ["Si", 0.7328, 0.7167, 0.4122], ["Si", 0.1216, 0.3841, 0.3724], ["Si", 0.3786, 0.1208, 0.3755], ["Si", 0.1201, 0.8786, 0.3735], ["Si", 0.364, 0.6339, 0.3778], ["Si", 0.6219, 0.3729, 0.3737], ["Si", 0.8724, 0.1333, 0.3723], ["Si", 0.6295, 0.8708, 0.3733], ["Si", 0.8748, 0.6169, 0.3711], ["Si", 0.9993, 0.2557, 0.3308], ["Si", 0.2517, 0.9995, 0.3322], ["Si", 0.9972, 0.7511, 0.3313], ["Si", 0.2519, 0.5046, 0.3321], ["Si", 0.4977, 0.2476, 0.3319], ["Si", 0.7521, 0.9992, 0.3315], ["Si", 0.4958, 0.7502, 0.3329], ["Si", 0.7479, 0.4944, 0.3307], ["Si", 0.125, 0.125, 0.2895], ["Si", 0.375, 0.375, 0.2895], ["Si", 0.125, 0.625, 0.2895], ["Si", 0.375, 0.875, 0.2895], ["Si", 0.625, 0.125, 0.2895], ["Si", 0.875, 0.375, 0.2895], ["Si", 0.625, 0.625, 0.2895], ["Si", 0.875, 0.875, 0.2895], ["Si", 0.0, 0.0, 0.2481], ["Si", 0.25, 0.25, 0.2481], ["Si", 0.0, 0.5, 0.2481], ["Si", 0.25, 0.75, 0.2481], ["Si", 0.5, 0.0, 0.2481], ["Si", 0.75, 0.25, 0.2481], ["Si", 0.5, 0.5, 0.2481], ["Si", 0.75, 0.75, 0.2481], ["Si", 0.125, 0.375, 0.2068], ["Si", 0.375, 0.125, 0.2068], ["Si", 0.125, 0.875, 0.2068], ["Si", 0.375, 0.625, 0.2068], ["Si", 0.625, 0.375, 0.2068], ["Si", 0.875, 0.125, 0.2068], ["Si", 0.625, 0.875, 0.2068], ["Si", 0.875, 0.625, 0.2068], ["Si", 0.0, 0.25, 0.1654], ["Si", 0.25, 0.0, 0.1654], ["Si", 0.0, 0.75, 0.1654], ["Si", 0.25, 0.5, 0.1654], ["Si", 0.5, 0.25, 0.1654], ["Si", 0.75, 0.0, 0.1654], ["Si", 0.5, 0.75, 0.1654], ["Si", 0.75, 0.5, 0.1654], ["Si", 0.125, 0.125, 0.1241], ["Si", 0.375, 0.375, 0.1241], ["Si", 0.125, 0.625, 0.1241], ["Si", 0.375, 0.875, 0.1241], ["Si", 0.625, 0.125, 0.1241], ["Si", 0.875, 0.375, 0.1241], ["Si", 0.625, 0.625, 0.1241], ["Si", 0.875, 0.875, 0.1241], ["Si", 0.0, 0.0005, 0.0829], ["Si", 0.2479, 0.2523, 0.0839], ["Si", 0.9994, 0.5009, 0.0801], ["Si", 0.2522, 0.7481, 0.0818], ["Si", 0.5027, 0.9971, 0.0819], ["Si", 0.7511, 0.25, 0.082], ["Si", 0.501, 0.5002, 0.0829], ["Si", 0.7529, 0.7471, 0.0808], ["Si", 0.1287, 0.3742, 0.0401], ["Si", 0.3737, 0.1272, 0.0441], ["Si", 0.1248, 0.8735, 0.0417], ["Si", 0.3811, 0.6259, 0.0402], ["Si", 0.6267, 0.3764, 0.0411], ["Si", 0.8804, 0.1294, 0.0409], ["Si", 0.6282, 0.8741, 0.039], ["Si", 0.8764, 0.6227, 0.0354], ["Si", 0.0288, 0.2275, 0.9979], ["Si", 0.2361, 0.0172, 0.0034], ["Si", 0.9785, 0.7821, 0.9969], ["Si", 0.2691, 0.4864, 0.9998], ["Si", 0.4724, 0.2753, 0.0041], ["Si", 0.7695, 0.9926, 0.9999], ["Si", 0.5278, 0.7245, 0.9967], ["Si", 0.7306, 0.5081, 0.995], ["Sr", 0.569, 0.1577, 0.8068], ["Ta", 0.1253, 0.6932, 0.8385], ["O", 0.4965, 0.1781, 0.8778], ["O", 0.2047, 0.0347, 0.5712], ["O", 0.4799, 0.4545, 0.4574], ["O", 0.7784, 0.7648, 0.9173], ["O", 0.6741, 0.3525, 0.8267], ["O", 0.2248, 0.8107, 0.4634], ["O", 0.212, 0.5478, 0.9599], ["O", 0.7246, 0.1134, 0.5812], ["O", 0.2321, 0.2767, 0.7855], ["Sr", 0.0087, 0.2615, 0.6923], ["O", 0.8328, 0.1196, 0.7054], ["Ta", 0.8197, 0.5289, 0.6953], ["O", 0.1574, 0.2634, 0.6309], ["O", 0.6272, 0.6158, 0.9849], ["Ta", 0.3574, 0.9049, 0.8244], ["O", 0.9647, 0.1512, 0.5445], ["O", 0.7946, 0.7499, 0.4554], ["O", 0.8749, 0.8888, 0.9904], ["O", 0.6004, 0.2112, 0.6585], ["O", 0.2585, 0.0184, 0.7959], ["Sr", 0.6368, 0.8173, 0.5041], ["O", 0.4707, 0.4961, 0.7668], ["O", 0.4802, 0.7714, 0.9532], ["Ta", 0.8507, 0.3231, 0.8148], ["O", 0.6522, 0.6017, 0.8213], ["Sr", 0.7907, 0.2399, 0.9229], ["Ta", 0.4801, 0.6749, 0.5862], ["O", 0.7972, 0.1404, 0.8313], ["Ta", 0.2626, 0.1397, 0.6112], ["Ta", 0.6904, 0.2122, 0.7058], ["Sr", 0.8417, 0.6938, 0.7939], ["O", 0.9662, 0.0102, 0.4561], ["O", 0.2422, 0.5799, 0.7088], ["Ta", 0.6329, 0.4782, 0.7833], ["O", 0.2916, 0.7495, 0.8135], ["O", 0.1012, 0.6367, 0.4303], ["Sr", 0.1615, 0.0674, 0.908], ["Ta", 0.1252, 0.1486, 0.7843], ["O", 0.5242, 0.9394, 0.5496], ["O", 0.2576, 0.2759, 0.9077], ["O", 0.9982, 0.4859, 0.6994], ["O", 0.9432, 0.9456, 0.6142], ["O", 0.9425, 0.9926, 0.8986], ["O", 0.685, 0.5695, 0.7311], ["Sr", 0.1657, 0.8512, 0.6158], ["O", 0.5591, 0.7695, 0.6244], ["O", 0.1256, 0.8368, 0.8736], ["O", 0.0673, 0.6626, 0.7866], ["O", 0.0289, 0.7648, 0.9499], ["Ta", 0.6168, 0.9107, 0.7283], ["O", 0.2697, 0.3194, 0.4523], ["Sr", 0.6101, 0.1225, 0.5116], ["O", 0.5562, 0.3432, 0.525], ["Ta", 0.8732, 0.0341, 0.5699], ["Ta", 0.426, 0.2941, 0.9113], ["O", 0.6236, 0.1206, 0.4283], ["O", 0.3234, 0.7337, 0.5746], ["O", 0.1065, 0.6313, 0.6335], ["Ta", 0.394, 0.3378, 0.4982], ["O", 0.7161, 0.0552, 0.9596], ["O", 0.3054, 0.0178, 0.6492], ["O", 0.5805, 0.0809, 0.7335], ["Sr", 0.5145, 0.9879, 0.9332], ["O", 0.3664, 0.9304, 0.8795], ["O", 0.4996, 0.9443, 0.4597], ["O", 0.7611, 0.4474, 0.9517], ["O", 0.481, 0.4456, 0.8984], ["O", 0.5894, 0.6343, 0.5437], ["O", 0.7546, 0.5589, 0.6453], ["O", 0.7696, 0.2696, 0.4622], ["O", 0.9925, 0.9858, 0.7874], ["O", 0.128, 0.1429, 0.4246], ["O", 0.1306, 0.117, 0.9875], ["O", 0.8643, 0.8575, 0.8435], ["Sr", 0.586, 0.3469, 0.6006], ["O", 0.5072, 0.9347, 0.8013], ["Sr", 0.2848, 0.9481, 0.7195], ["O", 0.8344, 0.4641, 0.7817], ["O", 0.4084, 0.212, 0.5971], ["Sr", 0.2343, 0.4646, 0.6022], ["Sr", 0.6499, 0.5881, 0.8992], ["O", 0.9869, 0.2728, 0.9536], ["Sr", 0.9875, 0.8141, 0.4813], ["O", 0.3945, 0.1693, 0.5014], ["Sr", 0.9356, 0.9291, 0.7184], ["Sr", 0.789, 0.7735, 0.6311], ["Sr", 0.2649, 0.7528, 0.9323], ["Sr", 0.698, 0.4736, 0.4864], ["O", 0.7957, 0.3543, 0.6906], ["O", 0.6228, 0.6162, 0.4278], ["O", 0.9741, 0.251, 0.7794], ["Ta", 0.9272, 0.8074, 0.8992], ["O", 0.9479, 0.4633, 0.4576], ["O", 0.2951, 0.9652, 0.9619], ["O", 0.691, 0.9112, 0.678], ["O", 0.2032, 0.555, 0.8567], ["O", 0.6432, 0.3072, 0.7521], ["Ta", 0.0931, 0.6422, 0.6891], ["Sr", 0.4723, 0.6074, 0.6974], ["Sr", 0.0889, 0.4334, 0.9083], ["O", 0.3732, 0.3794, 0.9862], ["O", 0.1231, 0.1026, 0.7286], ["Sr", 0.9954, 0.2455, 0.4804], ["O", 0.4488, 0.5296, 0.6168], ["O", 0.9707, 0.6553, 0.8696], ["Ta", 0.9241, 0.0223, 0.8379], ["O", 0.9053, 0.6948, 0.698], ["O", 0.2895, 0.4039, 0.5355], ["O", 0.4745, 0.816, 0.7211], ["O", 0.07, 0.1246, 0.8438], ["O", 0.5096, 0.2184, 0.9591], ["Sr", 0.3338, 0.9514, 0.5129], ["O", 0.8358, 0.9057, 0.5338], ["Sr", 0.2559, 0.4948, 0.7806], ["O", 0.1256, 0.8152, 0.6923], ["O", 0.9155, 0.3618, 0.8638], ["O", 0.7478, 0.862, 0.759], ["Sr", 0.5473, 0.0076, 0.6188]]}, "structure_after_r2scan": {"lattice_angstrom": [[10.88, 0.0, 0.0], [0.0, 10.88, 0.0], [0.0, 0.0, 32.888]], "sites_fractional": [["Si", 0.0218, 0.0315, 0.4117], ["Si", 0.2359, 0.2404, 0.412], ["Si", 0.0124, 0.518, 0.4169], ["Si", 0.2156, 0.7394, 0.4189], ["Si", 0.5314, 0.0075, 0.418], ["Si", 0.7306, 0.2305, 0.4144], ["Si", 0.511, 0.513, 0.4118], ["Si", 0.7331, 0.7134, 0.4121], ["Si", 0.1247, 0.3808, 0.373], ["Si", 0.3801, 0.1173, 0.3769], ["Si", 0.1215, 0.8765, 0.3728], ["Si", 0.3655, 0.6313, 0.377], ["Si", 0.6228, 0.3725, 0.3722], ["Si", 0.8754, 0.1312, 0.3716], ["Si", 0.6303, 0.8696, 0.3741], ["Si", 0.8761, 0.6159, 0.3709], ["Si", 0.0006, 0.2556, 0.3306], ["Si", 0.2522, 0.9997, 0.3321], ["Si", 0.9975, 0.7505, 0.3309], ["Si", 0.2512, 0.5033, 0.3318], ["Si", 0.4968, 0.2451, 0.3319], ["Si", 0.7514, 0.9985, 0.3314], ["Si", 0.497, 0.75, 0.3327], ["Si", 0.7487, 0.4952, 0.3301], ["Si", 0.125, 0.125, 0.2895], ["Si", 0.375, 0.375, 0.2895], ["Si", 0.125, 0.625, 0.2895], ["Si", 0.375, 0.875, 0.2895], ["Si", 0.625, 0.125, 0.2895], ["Si", 0.875, 0.375, 0.2895], ["Si", 0.625, 0.625, 0.2895], ["Si", 0.875, 0.875, 0.2895], ["Si", 0.0, 0.0, 0.2481], ["Si", 0.25, 0.25, 0.2481], ["Si", 0.0, 0.5, 0.2481], ["Si", 0.25, 0.75, 0.2481], ["Si", 0.5, 0.0, 0.2481], ["Si", 0.75, 0.25, 0.2481], ["Si", 0.5, 0.5, 0.2481], ["Si", 0.75, 0.75, 0.2481], ["Si", 0.125, 0.375, 0.2068], ["Si", 0.375, 0.125, 0.2068], ["Si", 0.125, 0.875, 0.2068], ["Si", 0.375, 0.625, 0.2068], ["Si", 0.625, 0.375, 0.2068], ["Si", 0.875, 0.125, 0.2068], ["Si", 0.625, 0.875, 0.2068], ["Si", 0.875, 0.625, 0.2068], ["Si", 0.0, 0.25, 0.1654], ["Si", 0.25, 0.0, 0.1654], ["Si", 0.0, 0.75, 0.1654], ["Si", 0.25, 0.5, 0.1654], ["Si", 0.5, 0.25, 0.1654], ["Si", 0.75, 0.0, 0.1654], ["Si", 0.5, 0.75, 0.1654], ["Si", 0.75, 0.5, 0.1654], ["Si", 0.125, 0.125, 0.1241], ["Si", 0.375, 0.375, 0.1241], ["Si", 0.125, 0.625, 0.1241], ["Si", 0.375, 0.875, 0.1241], ["Si", 0.625, 0.125, 0.1241], ["Si", 0.875, 0.375, 0.1241], ["Si", 0.625, 0.625, 0.1241], ["Si", 0.875, 0.875, 0.1241], ["Si", 0.9998, 0.0008, 0.0829], ["Si", 0.2477, 0.2523, 0.0839], ["Si", 0.9999, 0.5008, 0.0801], ["Si", 0.2518, 0.7481, 0.0818], ["Si", 0.5024, 0.9975, 0.082], ["Si", 0.7512, 0.2502, 0.0822], ["Si", 0.5004, 0.5013, 0.0829], ["Si", 0.7523, 0.7477, 0.0807], ["Si", 0.1285, 0.3742, 0.0398], ["Si", 0.3737, 0.1273, 0.0438], ["Si", 0.1252, 0.8741, 0.0415], ["Si", 0.3801, 0.6265, 0.0397], ["Si", 0.6273, 0.3782, 0.0414], ["Si", 0.8802, 0.1303, 0.0407], ["Si", 0.6275, 0.8756, 0.0388], ["Si", 0.8769, 0.6238, 0.0355], ["Si", 0.0283, 0.2281, 0.9977], ["Si", 0.2351, 0.0186, 0.0031], ["Si", 0.9781, 0.7834, 0.9972], ["Si", 0.2695, 0.4851, 0.9994], ["Si", 0.4742, 0.2763, 0.0048], ["Si", 0.7701, 0.993, 0.9999], ["Si", 0.527, 0.7271, 0.9968], ["Si", 0.7297, 0.5115, 0.9955], ["Sr", 0.5628, 0.1773, 0.8083], ["Ta", 0.1254, 0.7027, 0.8379], ["O", 0.5013, 0.1958, 0.8801], ["O", 0.2031, 0.0419, 0.5686], ["O", 0.4806, 0.451, 0.4561], ["O", 0.7769, 0.7724, 0.9169], ["O", 0.6693, 0.3706, 0.8292], ["O", 0.2325, 0.8093, 0.4617], ["O", 0.2116, 0.5456, 0.9593], ["O", 0.7108, 0.0641, 0.5765], ["O", 0.2313, 0.2859, 0.7859], ["Sr", 0.0166, 0.2754, 0.6905], ["O", 0.84, 0.1324, 0.7019], ["Ta", 0.8228, 0.5408, 0.6985], ["O", 0.1708, 0.2786, 0.6277], ["O", 0.6268, 0.6189, 0.9849], ["Ta", 0.3606, 0.914, 0.8224], ["O", 0.9389, 0.1501, 0.5417], ["O", 0.7919, 0.7371, 0.4569], ["O", 0.8762, 0.8905, 0.989], ["O", 0.6094, 0.2322, 0.6583], ["O", 0.2555, 0.0263, 0.7962], ["Sr", 0.6486, 0.816, 0.5078], ["O", 0.4713, 0.491, 0.7662], ["O", 0.4803, 0.773, 0.9526], ["Ta", 0.8448, 0.335, 0.8151], ["O", 0.6431, 0.6179, 0.8213], ["Sr", 0.785, 0.2449, 0.9245], ["Ta", 0.4758, 0.7066, 0.5843], ["O", 0.7925, 0.1513, 0.832], ["Ta", 0.2668, 0.1484, 0.6078], ["Ta", 0.6989, 0.2244, 0.706], ["Sr", 0.8398, 0.7064, 0.7963], ["O", 0.9645, 0.0011, 0.4557], ["O", 0.2453, 0.5975, 0.7083], ["Ta", 0.6316, 0.4908, 0.7844], ["O", 0.295, 0.7576, 0.8137], ["O", 0.1053, 0.635, 0.4296], ["Sr", 0.1656, 0.0708, 0.9074], ["Ta", 0.1214, 0.1605, 0.7854], ["O", 0.4945, 0.8723, 0.5576], ["O", 0.2585, 0.2791, 0.9082], ["O", 0.0024, 0.4993, 0.7029], ["O", 0.9428, 0.949, 0.6157], ["O", 0.9453, 0.999, 0.8994], ["O", 0.6835, 0.5798, 0.7324], ["Sr", 0.1599, 0.8592, 0.6159], ["O", 0.5489, 0.7732, 0.6313], ["O", 0.1302, 0.8425, 0.8745], ["O", 0.068, 0.6817, 0.7853], ["O", 0.0281, 0.7635, 0.9499], ["Ta", 0.609, 0.9253, 0.7333], ["O", 0.2699, 0.3107, 0.4542], ["Sr", 0.6322, 0.1406, 0.5066], ["O", 0.567, 0.3464, 0.523], ["Ta", 0.873, 0.0174, 0.5683], ["Ta", 0.425, 0.3057, 0.9147], ["O", 0.6277, 0.124, 0.4265], ["O", 0.3015, 0.7184, 0.5777], ["O", 0.096, 0.6451, 0.6359], ["Ta", 0.4013, 0.335, 0.4979], ["O", 0.7175, 0.0548, 0.9592], ["O", 0.2993, 0.0288, 0.6475], ["O", 0.5837, 0.0996, 0.734], ["Sr", 0.5153, 0.9924, 0.9341], ["O", 0.3755, 0.9435, 0.8768], ["O", 0.5179, 0.951, 0.4636], ["O", 0.7593, 0.4527, 0.9516], ["O", 0.4731, 0.4591, 0.9011], ["O", 0.5911, 0.6364, 0.547], ["O", 0.7593, 0.5702, 0.6484], ["O", 0.7727, 0.273, 0.46], ["O", 0.9875, 0.9996, 0.7881], ["O", 0.1277, 0.1379, 0.425], ["O", 0.1298, 0.1178, 0.9866], ["O", 0.8612, 0.8703, 0.8447], ["Sr", 0.5646, 0.372, 0.5994], ["O", 0.5079, 0.9481, 0.7965], ["Sr", 0.2803, 0.9624, 0.7187], ["O", 0.8348, 0.4811, 0.7842], ["O", 0.4238, 0.1952, 0.5946], ["Sr", 0.237, 0.5016, 0.5998], ["Sr", 0.6462, 0.5948, 0.9007], ["O", 0.9847, 0.2757, 0.9537], ["Sr", 0.9919, 0.8004, 0.4788], ["O", 0.4123, 0.1661, 0.5011], ["Sr", 0.9307, 0.9412, 0.7196], ["Sr", 0.7793, 0.7839, 0.6363], ["Sr", 0.2645, 0.751, 0.9337], ["Sr", 0.7064, 0.4818, 0.4841], ["O", 0.8046, 0.3668, 0.6921], ["O", 0.6213, 0.6133, 0.4259], ["O", 0.9723, 0.264, 0.7804], ["Ta", 0.9266, 0.8154, 0.9001], ["O", 0.951, 0.4652, 0.458], ["O", 0.2942, 0.9658, 0.9614], ["O", 0.6833, 0.9259, 0.6822], ["O", 0.1972, 0.5597, 0.8544], ["O", 0.6682, 0.3143, 0.7559], ["Ta", 0.0923, 0.6571, 0.6915], ["Sr", 0.4763, 0.6264, 0.6919], ["Sr", 0.0881, 0.4329, 0.9077], ["O", 0.3744, 0.3781, 0.9845], ["O", 0.1195, 0.1147, 0.7295], ["Sr", 0.9953, 0.2442, 0.4791], ["O", 0.4458, 0.5495, 0.6172], ["O", 0.9684, 0.668, 0.8676], ["Ta", 0.9207, 0.0341, 0.839], ["O", 0.9038, 0.7081, 0.7011], ["O", 0.305, 0.3946, 0.5385], ["O", 0.4684, 0.8317, 0.7211], ["O", 0.0685, 0.135, 0.8447], ["O", 0.5167, 0.2211, 0.9601], ["Sr", 0.3352, 0.952, 0.5106], ["O", 0.8569, 0.8794, 0.5348], ["Sr", 0.2578, 0.5049, 0.7793], ["O", 0.1226, 0.8312, 0.6928], ["O", 0.9107, 0.369, 0.8641], ["O", 0.7448, 0.8722, 0.761], ["Sr", 0.5423, 0.0115, 0.6247]]}, "definitions": "The barrier for holes is the channel's valence edge less the insulator's, and that for electrons is the insulator's conduction edge less the channel's. By our own rule, the glass's valence edge passes over one filled level for every 20 anions, which in oxides usually puts it 0.2 to 0.7 eV under the highest, and with nitrogen can put it further. Its conduction edge passes over up to as many empty levels that are spread over fewer than ten atoms.", "run_times": ["r²SCAN and HSE06 on the channel's crystal in our DFT code (8 atoms): 26 s on 16 vCPUs (Intel Xeon).", "melt, quench and vibrations of the glass with PET-MAD, 6 runs (104 atoms): 2,223 to 2,954 s each on 4 vCPUs (AMD EPYC).", "r²SCAN relaxation of the glass in our DFT code, 6 runs (104 atoms): 167 to 684 s each on 16 vCPUs (AMD EPYC).", "levels of the glass in our DFT code, once with HSE06 and twice with dielectric-dependent PBE0, 6 runs (104 atoms): 292 to 450 s each on 16 vCPUs (AMD EPYC).", "melt and quench of the insulator on the channel with PET-MAD, 10 runs (208 atoms): 843 to 2,215 s each on 16 vCPUs (AMD EPYC, Intel Xeon).", "r²SCAN relaxation of the stack in our DFT code, 10 runs (208 atoms): 135 to 441 s each on 16 vCPUs (AMD EPYC, Intel Xeon)."]}